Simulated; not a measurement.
{"formula": "Cu2ZnGeSe2S2", "space_group": "Pmn2_1", "property": "point defect", "of": {"defect": "Cu vacancy"}, "method": {"name": "HSE06 supercell at one k-point, with the atoms held where r²SCAN left them after a search in PBEsol, and corrected for its size", "program": "VASP 6.6.1, with our DFT code for the band gap and the permittivities, and pydefect 0.10.1 for the correction"}, "notes": ["Charges from +1 to −1 were calculated, in a supercell of 64 atoms whose images lie 12.0 Å apart. There, at one mean-value k-point, away from Γ, VASP relaxed six defect structures with PBEsol, and then, with r²SCAN, the best at each charge that the defect held. A relaxation stops, often at its first step in the second functional, once it is predicted to gain under 4 meV more in the first or 8 meV in the second, and that gain is counted. One that runs out of steps may have up to 50 meV left. The size correction (after Kumagai and Oba) uses a static permittivity of 10.4 to 11.2 by axis.", "A shallow level's depth isn't the hybrid's own, since the model takes its mass and permittivity from the study in r²SCAN.", "The remaining notes are on the crystal's structure and ground state.", "r²SCAN puts Cu's and Ag's filled d levels too high, so such a compound's gap is typically 0.6 to 1.1 eV too narrow, and can close."], "caution": "Some of these results are doubtful; see the notes after them.", "structure": {"cell": {"a": 7.672, "b": 6.646, "c": 6.309}, "sites": [["Cu", "4b", 0.249, 0.1895, 0], ["Zn", "2a", 0, 0.3541, 0.485], ["Ge", "2a", 0, 0.6616, 0.9889], ["Se", "4b", 0.2479, 0.8385, 0.1195], ["S", "2a", 0, 0.3431, 0.1126], ["S", "2a", 0, 0.6768, 0.6288]], "relaxed_in": "r²SCAN", "starting_structure": "a calculated one from the Materials Project"}, "values": {"host_band_gap_eV": 1.45, "stable_charges": [0, -1], "transition_levels": [{"charges": "0/-1", "above_valence_band_eV": 0.06, "below_conduction_band_eV": 1.4, "kind": "shallow acceptor"}]}, "ground_state": {"method": "r²SCAN", "program": "our DFT code", "energy_above_hull_meV_per_atom": 7, "magnetic_order": "none"}, "notes_on_the_results": {"notes": ["VASP then ran HSE06 on two of the defect's structures and on the perfect cell, with the atoms held. Those are the states that were stable in r²SCAN or might become so, and the hybrid hasn't tested any other charge. The valence-band top is the perfect cell's highest level, moved by r²SCAN's step from its k-point to the true top, and the gap of 1.5 eV is HSE06's by our DFT code.", "As the Fermi level rises through the gap, the defect's charge goes from 0 to −1. (0/−1) is shallow: no deeper state of its hole was found, and a hydrogen-like model with a calculated band mass of 0.5 free-electron masses binds it by roughly 0.057 eV. No positive state was found to be stable in the gap.", "Counting from the valence-band top, the study from r²SCAN's energies, in the same gap, has (0/−1) shallow, about 0.057 eV from the valence-band top by a hydrogen-like model.", "At a charge of −1, its 2 nearest S (at first 2.28 Å away) move about 0.05 Å inwards, and its 2 nearest Se (at first 2.41 to 2.45 Å away) move about 0.1 Å inwards.", "In HSE06 some of the charge is in a band at a charge of 0, so that state is left out.", "These further numbers aren't settled. A state at a charge of 0 isn't counted, since some of the charge is in a band. If it is counted, then by HSE06's own states, at 0 and −1, (0/−1) lies 0.07 eV above the valence-band top. The energy of so spread a hole depends on the cell. At its one k-point, the perfect crystal's highest filled level lies 0.16 eV below the valence-band top, and the hole gains up to 0.10 eV by exchange with itself.", "The remaining notes are on the crystal's structure and ground state.", "Learned potentials relaxed some other structures of this formula and put them higher, and DFT didn't calculate them, so one may still be lower."], "on_the_method": {"known_error": "This sort of defect wasn't checked systematically, but donors' levels deeper than 0.1 eV were 0.3 eV from measured ones on average, and anion vacancies' 0.5 eV."}}, "run_times": {"this_property": ["Our DFT code, r²SCAN single point (16 atoms, 36 k-points): 24 s on 4 vCPUs (Intel Xeon Platinum 8488C).", "Our DFT code, HSE06 single point (16 atoms, 54 k-points): 2.1 min on 16 vCPUs (Intel Xeon).", "Our DFT code, r²SCAN single point with band energies (16 atoms, 64 k-points, bands at 4 k-points): 47 s on 4 vCPUs (Intel Xeon Platinum 8259CL).", "Our DFT code, r²SCAN DFPT Γ-point phonons, permittivity and Born charges with their ground state (16 atoms, 120 k-points, further k-points of its own for the field's response): 3.0 min on 16 vCPUs (AMD EPYC).", "pydefect, finite-size charge corrections, 6 runs: 2 to 3 s each on 4 vCPUs, summing to 13 s.", "Its runs, timed or not, include those on the perfect crystal, and the semilocal search for the defect's structures."]}}